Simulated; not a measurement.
{"formula": "Y3Mg2RhIr2In", "space_group": "Amm2", "property": "relaxed structure and formation energy", "method": {"name": "r²SCAN", "program": "our DFT code", "known_error": "On alloys and other crystals with few anions or none in our tests, it missed measured formation enthalpies by 0.05 eV per atom and volumes by 1.5% on average. Its competing phases and elements may have used any of our builds. Put on one zero, their energies agreed within 0.13 meV per atom in nine of ten, but about one magnetic run in fifty ended in another state."}, "notes": ["A learned potential took the relaxation's first steps, and DFT finished it. No distortion of lower symmetry was looked for, except any that an order of spins or orbitals brings, so the crystal may be unstable against one.", "The values with spin–orbit coupling rest on a further run, with no atom moved. All the others leave it out. In our tests on six compounds, our DFT code and VASP differed by 0.01 eV per atom on average in the coupling's effect on the formation energy.", "The hull is built from a list of measured and predicted phases of these elements, in the same method. Most of those were relaxed by a learned potential and then loosely by DFT, which in a few left the potential's cell as it was.", "In our tests the cohesive energies of 22 transition metals missed by 0.4 eV per atom on average, and a compound carries its elements' errors in proportion.", "The states at the Fermi level are averaged over about 0.1 eV.", "A label such as Y1 counts that element's sites, in the structure's order.", "Our list of phases has no other structure of this formula, so none was compared."], "values": {"formation_energy_eV_per_atom": -0.732, "energy_above_hull_meV_per_atom": 24, "cohesive_energy_eV_per_atom": 4.94, "band_gap_eV": 0.0, "states_at_fermi_level_per_eV_per_atom": 0.65, "unenhanced_sommerfeld_coefficient_mJ_per_K2_per_mol_of_atoms": 1.54, "density_g_per_cm3": 8.17, "volume_Å3_per_atom": 20.73, "magnetic_order": "none", "formation_energy_with_spin_orbit_eV_per_atom": -0.72, "band_gap_with_spin_orbit_eV": 0.0, "states_at_fermi_level_with_spin_orbit_per_eV_per_atom": 0.6, "dimensions_of_bonding": 3, "is_polar": true, "nearest_neighbours_Å": {"Mg–Rh": 2.69, "Rh–In": 2.71, "Mg–Ir": 2.8, "Y–Ir": 2.98}, "neighbours": {"Y1": "4 Ir at 2.99 Å, 1 Rh at 3.04 Å, 2 In at 3.19 Å and 4 Mg at 3.32 Å", "Y2": "4 Ir (2 at 2.98 and 2 at 2.99 Å), 1 Rh at 3.02 Å, 4 Mg (2 at 3.21 and 2 at 3.32 Å) and 2 In at 3.29 Å", "Mg": "2 Rh at 2.69 Å, 2 Ir at 2.80 and 2.81 Å, 1 Mg at 3.12 Å, 1 In at 3.14 Å and 6 Y (2 at 3.21 and 4 at 3.32 Å)", "Rh": "4 Mg at 2.69 Å, 2 In at 2.71 Å and 3 Y (2 at 3.02 and 1 at 3.04 Å)", "Ir": "2 Mg at 2.80 and 2.81 Å, 1 In at 2.85 Å and 6 Y (2 at 2.98 and 4 at 2.99 Å)", "In": "2 Rh at 2.71 Å, 2 Ir at 2.85 Å, 2 Mg at 3.14 Å and 6 Y (2 at 3.19 and 4 at 3.29 Å)"}, "shortest_distances_of_other_pairs_Å": {"Y–Y": 3.8, "Rh–Rh": 4.0, "Ir–Ir": 4.0, "In–In": 4.0}, "lowest_mixture_of_other_formulas": [{"formula": "YMgIr", "space_group": "Pnma", "share_of_atoms": 0.667, "formation_energy_eV_per_atom": -0.714, "structure_is_from": "OQMD"}, {"formula": "YRhIn", "space_group": "Pnma", "share_of_atoms": 0.333, "formation_energy_eV_per_atom": -0.839, "structure_is_by_analogy": true}], "energy_above_that_mixture_meV_per_atom": 24}, "structure": {"cell": {"a": 3.998, "b": 12.688, "c": 7.356}, "sites": [["Y", "2a", 0, 0, 0], ["Y", "4d", 0, 0.2049, 0.3776], ["Mg", "4e", 0.5, 0.1231, 0.7096], ["Rh", "2a", 0, 0, 0.5874], ["Ir", "4e", 0.5, 0.1683, 0.0824], ["In", "2b", 0.5, 0, 0.3387]], "relaxed_in": "r²SCAN", "before_relaxation": {"source": "a calculated one from the Open Quantum Materials Database", "space_group": "Amm2", "cell": {"a": 4.02, "b": 12.74, "c": 7.411}, "sites": [["Y", "2a", 0, 0, 0], ["Y", "4d", 0, 0.2053, 0.3799], ["Mg", "4e", 0.5, 0.1238, 0.7112], ["Rh", "2a", 0, 0, 0.5906], ["Ir", "4e", 0.5, 0.1688, 0.0828], ["In", "2b", 0.5, 0, 0.3389]]}}, "notes_on_the_results": {"notes": ["The formation energy is relative to hcp Y (ferromagnetic in r²SCAN, unlike the real metal; the moments lower that metal by about 40 meV per Y atom), hcp Mg, fcc Rh, fcc Ir and tetragonal In.", "No lower state came from starting with parallel or opposed spins."]}, "run_times": {"relaxation_and_ground_state": ["The learned potential PET-MAD, first guess at the structure, which DFT may not use (9 atoms): 9 s on 4 vCPUs (AMD EPYC).", "Our DFT code, r²SCAN single point, 9 runs (9 atoms): from 14 s (250 k-points, light settings) to 32 s (480 k-points) on 4 vCPUs (AMD EPYC), summing to 3.5 min.", "Our DFT code, r²SCAN single point, 5 runs (spin-polarised, light settings): from 14 s (9 atoms, 180 k-points) to 23 s (18 atoms, 5×5×5 k-mesh) on 16 vCPUs (AMD EPYC), summing to 96 s.", "Our DFT code, r²SCAN relaxation (9 atoms, 225 k-points, 5 steps): 12 s on 16 vCPUs (AMD EPYC).", "Our DFT code, r²SCAN single point with band energies (9 atoms, 240 k-points, bands at 205 k-points): 16 s on 16 vCPUs (AMD EPYC).", "Our DFT code, r²SCAN single point with density of states (9 atoms, 96 k-points, 768-point k-mesh for the density of states): 26 s on 4 vCPUs (AMD EPYC).", "Our DFT code, r²SCAN+SOC single point with density of states (9 atoms, 96 k-points, 768-point k-mesh for the density of states): 34 s on 16 vCPUs (AMD EPYC).", "Together these used 59 vCPU-minutes."]}}